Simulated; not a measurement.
{"formula": "Zn2Mn9O13", "space_group": "P-1", "property": "band gap", "method": {"name": "HSE06, without phonons or spin–orbit coupling", "program": "dft", "known_error": "In our tests on 44 magnetic insulators of 3d metals, HSE06 missed the measured gap, mostly an edge of absorption, by 0.7 eV on average, and was usually too wide."}, "notes": ["Whether the gap is direct is judged in the zone of the magnetic cell, which is twice as large as the crystal's primitive cell and folds its bands.", "HSE06 can hold up moments and open a false gap in a compound that is really a metal, as many with one d electron or a mixed valence are.", "The remaining notes are on the crystal's structure and ground state.", "r²SCAN+U can choose the wrong magnetic order, or give one to a crystal that really has none."], "caution": "The crystal's structure or ground state is in some doubt; see the notes after the results.", "structure": {"cell": {"a": 3.209, "b": 4.966, "c": 17.709, "alpha": 97.74, "beta": 94.74, "gamma": 93.18}, "sites": [["Zn", "2i", -0.1973, 0.5216, 0.2735], ["Mn", "1a", 0, 0, 0], ["Mn", "2i", 0.2013, 0.302, 0.5391], ["Mn", "2i", 0.3578, 0.5281, 0.9148], ["Mn", "2i", 0.2592, -0.0169, 0.1829], ["Mn", "2i", 0.324, 0.0856, 0.3677], ["O", "1f", 0.5, 0, 0.5], ["O", "2i", 0.2008, 0.1837, 0.6381], ["O", "2i", 0.2658, 0.279, 0.8164], ["O", "2i", 0.094, 0.2187, 0.1003], ["O", "2i", 0.1847, 0.4271, 0.4403], ["O", "2i", 0.3886, 0.7374, 0.0241], ["O", "2i", 0.2822, 0.2884, 0.2741]], "relaxed_in": "r²SCAN+U (U = 1.7 eV on Mn)", "starting_structure": "a calculated one from the Materials Project"}, "values": {"band_gap_eV": 1.04, "gap_type": "indirect", "least_direct_gap_eV": 1.21, "sizes_of_the_largest_moments_within_atomic_spheres_μB": {"Mn": 4.07}}, "ground_state": {"method": "r²SCAN+U", "program": "dft", "energy_above_hull_meV_per_atom": 35, "band_gap_eV": 0.58, "magnetic_order": "antiferromagnetic"}, "notes_on_the_results": {"notes": ["The remaining notes are on the crystal's structure and ground state.", "The crystal's relaxation moved far from the starting structure."]}, "run_times": {"this_property": ["HSE06 single point with band energies, 2 runs (48 atoms, 16 k-points, bands at 5 k-points, spin-polarised): 83 to 86 s each on 32 vCPUs (AMD EPYC).", "PBEsol+U single point, 2 runs (48 atoms, 9 k-points, spin-polarised): 8 to 9 s each on 16 vCPUs (AMD EPYC).", "PBEsol+U search for the lowest filling of the orbitals (48 atoms, 9 k-points, spin-polarised, light settings): 16 s on 16 vCPUs (AMD EPYC).", "Together these used 99 vCPU-minutes."]}}